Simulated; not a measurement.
{"formula": "V2CoRh", "space_group": "P4/mmm", "property": "magnetic ground state among collinear orders", "method": {"name": "r²SCAN", "program": "dft", "known_error": "On metals of V to Ni other than oxides and halides in our tests, it told rightly whether a magnet has a net moment or is an antiferromagnet in 82 of 96, made strong magnets' net moments 14% too large on average, and gave moments to 13 of 22 that have no magnetic order. Its competing phases and elements may have used any of our builds. Put on one zero, their energies agreed within 0.13 meV per atom in nine of ten, but about one magnetic run in fifty ended in another state."}, "notes": ["The moments are spins alone, and a site's is that within a sphere whose radius is about 0.4 of its atom's shortest bond.", "r²SCAN puts the magnetic metals Cr, Fe and Co too low in energy beside many of their compounds, so one that has been made can seem unstable, most of all where that element is among its competing phases.", "Plain r²SCAN's moments in the antiferromagnetic metals that we tested were about right where the measured ones are large, but 1 to 2 μB too high where those are about 2 μB or less. Plain r²SCAN also gives moments, small or large, to many metals that have no magnetic order."], "caution": "Some of these results are doubtful; see the notes after them.", "values": {"magnetic_order": "antiferromagnetic", "kind_of_order_is_decided_in_this_method": true, "net_moment_μB_per_formula_unit": 0.0, "site_moments_μB": {"Co": [1.4, -1.4], "Rh": [0.14, -0.14]}, "list_of_orders": [{"order": "the ground state's order (spins opposed in all of the Co–Co pairs at 2.74 Å and none at 6.77 Å)", "energy_meV_per_magnetic_atom": -9.1}, {"order": "spins opposed in none of the Co–Co pairs at 2.74 Å and all at 6.77 Å", "energy_meV_per_magnetic_atom": -4.0}, {"order": "parallel spins", "energy_meV_per_magnetic_atom": 0}, {"order": "spins opposed in half of the Co–Co pairs at 2.74 Å and none at 6.77 Å", "energy_meV_per_magnetic_atom": 4.6}]}, "structure": {"cell": {"a": 2.704, "c": 6.916}, "sites": [["V", "2g", 0, 0, 0.2363], ["Co", "1c", 0.5, 0.5, 0], ["Rh", "1d", 0.5, 0.5, 0.5]], "relaxed_in": "r²SCAN", "starting_structure": "a calculated one from the Alexandria database"}, "ground_state": {"method": "r²SCAN", "program": "dft", "energy_above_hull_meV_per_atom": 79}, "notes_on_the_results": {"notes": ["By their coarse meshes of k-points, the list's energies can be several meV off.", "Spins are opposed in all of the Co–Co pairs at 2.70 Å and in none at 3.82 Å. The spins form alternating (110) layers, 1.9 Å apart.", "This is the lowest state found from 14 collinear starts. The list's distances and energies, per Co, are from rougher runs with fewer k-points, on the structure relaxed from parallel spins. With the two compared states relaxed and with the full k-points, this state lies 15.6 meV per Co below parallel spins. The list leaves out further states, from +15.0 up."]}}